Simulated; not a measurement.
{"formula": "CeYS2", "space_group": "R-3m", "property": "band gap", "method": {"name": "HSE06, without phonons or spin–orbit coupling", "program": "dft", "known_error": "In our tests HSE06 left no gap in two magnets that are measured to have one of about 1 eV or more."}, "notes": ["The calculation keeps the crystal's symmetry, so it could miss a gap that needs orbitals or charges to order, or atoms to pair.", "The remaining notes are on the crystal's structure and ground state.", "r²SCAN leaves the 4f electron of trivalent Ce at the Fermi level, which can make an insulator a metal. A partly filled 4f shell has several states in r²SCAN, and a calculation can end in one that is up to 0.1 eV per atom above the lowest.", "r²SCAN can give a metal moments that are too large, or that the real one lacks, and can choose the wrong order."], "caution": "Some of these results are doubtful; see the notes after them.", "structure": {"cell": {"a": 3.971, "c": 19.913}, "sites": [["Ce", "3a", 0, 0, 0], ["Y", "3b", 0, 0, 0.5], ["S", "6c", 0, 0, 0.2445]], "relaxed_in": "r²SCAN", "starting_structure": "a calculated one from the Alexandria database"}, "values": {"band_gap_eV": 0.0}, "ground_state": {"method": "r²SCAN", "program": "dft", "energy_above_hull_meV_per_atom": 0, "band_gap_eV": 0.0, "magnetic_order": "ferromagnetic", "kind_of_order_is_decided_in_this_method": false}, "notes_on_the_results": {"notes": ["Neither spin has a gap at the Fermi level in HSE06.", "HSE06's state is the lower of two that were found with the d or f orbitals filled differently, by 2 meV per atom.", "The remaining notes are on the crystal's structure and ground state.", "The magnetic order is undecided, since the lowest states are too close to rank with confidence.", "A distortion to a lower symmetry strains the crystal by up to 0.5%, which is averaged out in the structure that is given."]}, "run_times": {"this_property": ["HSE06 single point with band energies, 2 runs (4 atoms, 196 k-points, bands at 12 k-points, spin-polarised): 6.6 to 32 min each on 16 vCPUs.", "PBEsol+U single point, 2 runs (4 atoms, 30 k-points, spin-polarised): 7 to 50 s each on 4 vCPUs (Intel Xeon).", "PBEsol+U search for the lowest filling of the orbitals (4 atoms, 30 k-points, spin-polarised, light settings): 19 s on 4 vCPUs (Intel Xeon).", "Together these used 10 vCPU-hours."]}}